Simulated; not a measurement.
{"title": "First ligand exchange, on hydroxylated MgO(111), with 13.1 bridging OH per nm²: MgCp₂ binds at O–H and loses Cp as CpH", "sort": "first ligand exchange", "process": "Steps of this sort occur in a precursor's half-cycle of atomic layer deposition. These molecules and this surface are one of many combinations that were calculated for comparison, and need not be a working process.", "equation": "O–H* + MgCp₂ → O–Mg(C₅H₅)* + CpH", "notation": "A star marks what is bound to the surface. Cp is cyclopentadienyl.", "surface": "hydroxylated MgO(111), with 13.1 bridging OH per nm²", "molecules": ["MgCp₂, bis(cyclopentadienyl)magnesium", "CpH, cyclopentadiene"], "series": [{"series": "on several surfaces: MgCp₂ binds at X–H and loses Cp as CpH", "what_changes": "the surface", "here": "hydroxylated MgO(111), with 13.1 bridging OH per nm²"}, {"series": "on hydroxylated MgO(111), with 13.1 bridging OH per nm²: MgL₂ binds at O–H and loses L as HL", "what_changes": "the ligand L", "here": "Cp"}, {"series": "on hydroxylated MgO(111), with 13.1 bridging OH per nm²: MgCp₂ loses one Cp after another, the first as it arrives from the gas", "what_changes": "the number of ligands already lost", "here": 0}], "method": {"slab": "The slab was cut from the bulk crystal, with 3 layers of Mg, of which the lowest is held. Both its outer planes are of OH. The cell has r²SCAN+rVV10's own lattice constants. For this record DFT relaxed all but the 36 held atoms of the slab's 108 (Mg₃₆H₂₄O₄₈), in a periodic cell of 10.28 by 10.28 Å at 120° (0.91 nm²) that is 27.5 Å high.", "dft": "Plane-wave PAW DFT in our DFT code, with a cutoff of 540 eV (around which the plane waves fade out), the Γ point alone, Gaussian smearing of 0.01 eV and a dipole correction. Each gas is one molecule in a box, at the same cutoff. Structures were converged on r²SCAN+rVV10's own forces, to 0.03 eV/Å unless a doubt says otherwise, by our optimiser, in which a learned potential only chooses the next point. Each energy is then a single point with a search for lower electronic states, magnetic ones included. The values in HSE06-D3(BJ), rev-vdW-DF2, RPBE and ωB97M-V are such single points on r²SCAN+rVV10's structures, and not those methods' own minima or saddles. RPBE has no dispersion term, so can put a state that dispersion binds, as it does a large adsorbed molecule, far too high.", "search": "Paths were searched with the potential PET-MAD (PET-MAD-S 1.6, learned from r²SCAN without spin), with D3(BJ) added. From 8 choices of reacting atoms it relaxed 224 poses with the bonds half made, tried to climb from 33 of them to saddles, and drove the bonds from 20 other starts, and found 14 paths, repeats included. The choices were of these sorts: at an OH bonded to three Mg, with that group's own hydrogen; at an OH bonded to three Mg, with the proton of a neighbour, an OH bonded to three Mg; at an OH bonded to three Mg, with that group's own hydrogen, from a start that also touches an OH bonded to three Mg. A second learned potential made 192 further searches for saddles and relaxed 200 poses of the adsorbed gas. The path that is given began as the second potential's proposal. 10 of the lowest paths were then tried in DFT. The record gives one that runs downhill from the gas if there is one, and otherwise the lowest, preferring those without side reactions. Each saddle has a negative curvature in DFT, and was followed down on both sides. A lower path, or another reaction altogether, may exist. Any barrier between the gas and the path's start wasn't searched for in DFT.", "zero_point_terms": "They are harmonic, from the vibrations of 20 atoms at and around the reacting bonds, with all the others held. Each is for r²SCAN+rVV10's own states, and needn't suit a method whose value is between others. None is given for a value whose free molecule isn't wholly among those atoms.", "warnings": "The optimiser's points go through the program's interface for dynamics, which can warn of a trajectory's energy whenever the search jumps to an unrelated structure. A real change of electronic state at a given structure shows against its single point, and is then listed as a doubt."}, "known_errors": ["This sort of step missed our check against measurements. Against 4 measured apparent activation energies, of silanes with silica's OH and of water with Al–CH₃, with zero-point terms added, r²SCAN+rVV10 was off by 0.27 eV on average (31% of their mean size), and too low in 2. On the same structures the error was 0.26 eV (30%) in HSE06-D3(BJ), 0.28 eV (33%) in rev-vdW-DF2, 0.48 eV (56%) in RPBE. Of 5 differences over 0.3 eV between those cases, r²SCAN+rVV10 had the right sign in 3, and was off by 0.45 eV (55%) on average. One reference was measured in supercritical CO₂, and one is our slope through two measured rates. No barrier of a metal precursor, or on a nitride, was checked. As a rough test of energies, one molecule's ligand exchanges in r²SCAN+rVV10 released this share of a whole cycle's measured heat, which includes the film's condensation: 72% for Al₂O₃.", "In 97 random steps of this kind, searched with one potential, a second search with twice the tries found a path more than 0.1 eV lower, or one with no barrier, in 16, where barriers averaged 0.9 eV. Three slower ones hadn't ended, and neither search can find a mechanism that wasn't among its routes.", "On our structures, mostly of non-metals, VASP's single points repeated 133 of r²SCAN+rVV10's barriers to 0.008 eV on average (1% of their mean size), and 159 reaction energies to 0.012 eV (1%). A finer k-mesh moved such values by under 0.01 eV on average (under 1%), and by 0.17 eV at most.", "Energies are electronic ones, extrapolated to no smearing, with no zero-point, thermal or entropy terms and no spin–orbit coupling. They hold for this slab and coverage, and the slab's size wasn't varied for this case."], "doubts": ["Some of these results are doubtful; see the notes after them."], "reacting_bonds": {"site_and_mechanism": "at an OH bonded to three Mg, with that group's own hydrogen, from a start that also touches an OH bonded to three Mg", "bonds_to_form": ["H101–C110", "Mg109–O89"], "bonds_to_break": ["O89–H101"], "pairs_that_the_search_drew_together": ["Mg109–O92"], "bonds_free_to_break_or_stay": ["Mg109–C110", "Mg109–C111", "Mg109–C112", "Mg109–C113", "Mg109–C114"]}, "outcome": "One saddle was found on the path.", "values": [{"quantity": "barrier", "definition": "The energy of the saddle less that of the path's start.", "eV": {"r²SCAN+rVV10": 0.9, "HSE06-D3(BJ)": 0.99, "rev-vdW-DF2": 0.82, "RPBE": 0.77, "ωB97M-V": 1.05}, "agreement": "The slab's 4 methods with dispersion span 0.23 eV, or 26% of r²SCAN+rVV10's value.", "zero_point_term_to_add_eV": {"r²SCAN+rVV10": -0.11}}, {"quantity": "saddle's energy from the gas", "definition": "The energy of the saddle less that of the reactants apart. It's negative where the saddle lies below the gas's level.", "eV": {"r²SCAN+rVV10": -0.6, "HSE06-D3(BJ)": -0.97, "rev-vdW-DF2": -0.62, "RPBE": 1.0, "ωB97M-V": -0.45}, "agreement": "The slab's 4 methods with dispersion agree on the sign, and span 0.52 eV, or 87% of r²SCAN+rVV10's value. RPBE, without dispersion, has the opposite sign to r²SCAN+rVV10."}, {"quantity": "reverse barrier", "definition": "The energy of the saddle less that of the path's end.", "eV": {"r²SCAN+rVV10": 0.57, "HSE06-D3(BJ)": 0.55, "rev-vdW-DF2": 0.55, "RPBE": 1.12, "ωB97M-V": 0.84}, "agreement": "The slab's 4 methods with dispersion span 0.29 eV, or 51% of r²SCAN+rVV10's value.", "zero_point_term_to_add_eV": {"r²SCAN+rVV10": -0.13}}, {"quantity": "largest rise", "definition": "Each method's own largest rise from one state to a later one, between the reactants and the products, among the states that it calculated. In r²SCAN+rVV10 it's from the path's start to the saddle.", "eV": {"r²SCAN+rVV10": 0.9, "HSE06-D3(BJ)": 0.99, "rev-vdW-DF2": 0.82, "RPBE": 1.0, "ωB97M-V": 1.05}, "agreement": "The slab's 4 methods with dispersion span 0.23 eV, or 26% of r²SCAN+rVV10's value.", "zero_point_term_to_add_eV": {"r²SCAN+rVV10": -0.11}}, {"quantity": "adsorption energy", "definition": "The energy of the path's start less that of the reactants apart. It's negative where the gas binds, before it reacts. In that state a ligand has slipped on its centre (Mg109–C110, Mg109–C113, Mg109–C114, Mg109–C121, Mg109–C122 and Mg109–C123 parted). Only places near the reacting sites were searched.", "eV": {"r²SCAN+rVV10": -1.51, "HSE06-D3(BJ)": -1.96, "rev-vdW-DF2": -1.44, "RPBE": 0.24, "ωB97M-V": -1.5}, "agreement": "The slab's 4 methods with dispersion agree on the sign, and span 0.52 eV, or 34% of r²SCAN+rVV10's value. RPBE, without dispersion, has the opposite sign to r²SCAN+rVV10."}, {"quantity": "reaction energy", "definition": "The energy of the products apart less that of the reactants apart. It's negative where the step releases energy. The surface after was relaxed from this path's end, and may not be in its lowest form.", "eV": {"r²SCAN+rVV10": -0.8, "HSE06-D3(BJ)": -1.07, "rev-vdW-DF2": -0.84, "RPBE": -0.39, "ωB97M-V": -0.89}, "agreement": "The slab's 4 methods with dispersion agree on the sign, and span 0.27 eV, or 34% of r²SCAN+rVV10's value. RPBE, without dispersion, has the same sign as r²SCAN+rVV10."}, {"quantity": "reaction energy before anything leaves", "definition": "The energy of the path's end less that of the reactants apart.", "eV": {"r²SCAN+rVV10": -1.17, "HSE06-D3(BJ)": -1.52, "rev-vdW-DF2": -1.16, "RPBE": -0.12, "ωB97M-V": -1.29}, "agreement": "The slab's 4 methods with dispersion agree on the sign, and span 0.36 eV, or 31% of r²SCAN+rVV10's value. RPBE, without dispersion, has the same sign as r²SCAN+rVV10."}, {"quantity": "desorption energy of what leaves", "definition": "The energy of the products apart less that of the path's end. It includes the surface's relaxation afterwards, and no barrier to it was searched for.", "eV": {"r²SCAN+rVV10": 0.37, "HSE06-D3(BJ)": 0.45, "rev-vdW-DF2": 0.32, "RPBE": -0.27, "ωB97M-V": 0.4}, "agreement": "The slab's 4 methods with dispersion agree on the sign, and span 0.13 eV, or 35% of r²SCAN+rVV10's value. RPBE, without dispersion, has the opposite sign to r²SCAN+rVV10.", "zero_point_term_to_add_eV": {"r²SCAN+rVV10": -0.04}}], "rate_constants": {"about": "log₁₀ of rates in s⁻¹ over one saddle at one site, by harmonic transition-state theory. Each takes its method's energies, and r²SCAN+rVV10's quantum vibrations of the atoms that the zero-point terms cover, with those under 50 cm⁻¹ raised to that. The spread is that of the methods with dispersion. It isn't the whole error, since tunnelling, other paths, anharmonic motion and the other atoms' entropy are left out. None is given where a barrier is too low for the theory, or from a molecule that the method binds by under 3kT. They haven't been checked against measurements, and aren't rates of growth or etching.", "tables": [{"of": "From the path's start over the saddle. The molecule can desorb instead, so this doesn't rank gases by how readily they react.", "rates": [{"celsius": 100, "log10_per_second": {"r²SCAN+rVV10": 2.0, "HSE06-D3(BJ)": 0.9, "rev-vdW-DF2": 3.1, "RPBE": null, "ωB97M-V": 0.0}, "spread_in_decades": 3.1}, {"celsius": 200, "log10_per_second": {"r²SCAN+rVV10": 4.3, "HSE06-D3(BJ)": 3.5, "rev-vdW-DF2": 5.2, "RPBE": null, "ωB97M-V": 2.8}, "spread_in_decades": 2.4}, {"celsius": 300, "log10_per_second": {"r²SCAN+rVV10": 5.8, "HSE06-D3(BJ)": 5.1, "rev-vdW-DF2": 6.5, "RPBE": null, "ωB97M-V": 4.5}, "spread_in_decades": 2.0}, {"celsius": 400, "log10_per_second": {"r²SCAN+rVV10": 6.9, "HSE06-D3(BJ)": 6.3, "rev-vdW-DF2": 7.5, "RPBE": null, "ωB97M-V": 5.8}, "spread_in_decades": 1.7}]}, {"of": "Backwards from the path's end over the saddle. The molecule can desorb instead, so this doesn't rank gases by how readily they react.", "rates": [{"celsius": 100, "log10_per_second": {"r²SCAN+rVV10": 5.8, "HSE06-D3(BJ)": 6.1, "rev-vdW-DF2": 6.2, "RPBE": null, "ωB97M-V": 2.2}, "spread_in_decades": 4.0}, {"celsius": 200, "log10_per_second": {"r²SCAN+rVV10": 7.1, "HSE06-D3(BJ)": 7.3, "rev-vdW-DF2": 7.4, "RPBE": null, "ωB97M-V": 4.2}, "spread_in_decades": 3.2}, {"celsius": 300, "log10_per_second": {"r²SCAN+rVV10": 7.9, "HSE06-D3(BJ)": 8.1, "rev-vdW-DF2": 8.2, "RPBE": null, "ωB97M-V": 5.6}, "spread_in_decades": 2.6}, {"celsius": 400, "log10_per_second": {"r²SCAN+rVV10": 8.5, "HSE06-D3(BJ)": 8.7, "rev-vdW-DF2": 8.7, "RPBE": null, "ωB97M-V": 6.5}, "spread_in_decades": 2.2}]}]}, "notes": ["A separate search over sites and conformers found no product of this equation alone that lies more than 0.05 eV below this path's."], "states": {"about": "All of these are r²SCAN+rVV10's, unless a key names another method. An atom's number is its place in the cell, and a bonded neighbour is any atom within about 1.3 times the sum of the covalent radii, which at a saddle can be a mere contact. Energies count from the surface before the step, with any arriving gas far away. An imaginary wavenumber is from DFT's curvature along a direction that the optimiser's model gave, so its size is a lower limit. Stiff vibrations are the harmonic ones above 1300 cm⁻¹, of the atoms around the reacting bonds alone. A slab's gap and edges are those of the whole thin slab at its k-points, surface states and underside included, so they aren't the material's own. Where a molecule has no bound empty level, its LUMO is a state of its box. The dipole is the whole cell's, and is positive where its positive end is on top.", "in_order": [{"state": "the surface before the step", "is": "a minimum", "lengths_Å": {"O89–H101": 0.95}, "stiff_vibrations_per_cm": [3932, 3936], "bonded_neighbours_Å": {"O89": "H101 0.95, Mg77 2.02, Mg81 2.02, Mg74 2.02", "O92": "H104 0.95, Mg84 2.02, Mg80 2.02, Mg81 2.02", "H101": "O89 0.95"}, "bader_charges_e": {"O89": -1.43, "O92": -1.43, "H101": 0.54}, "gap_eV": {"r²SCAN+rVV10": 3.25, "HSE06-D3(BJ)": 3.86}, "band_edges_from_the_vacuum_eV": {"r²SCAN+rVV10": {"highest_filled": -3.82, "lowest_empty": -0.57}, "HSE06-D3(BJ)": {"highest_filled": -4.51, "lowest_empty": -0.66}}, "dipole_e_Å": 0.0}, {"state": "the arriving gas", "is": "a molecule of MgC₁₀H₁₀", "lengths_Å": {"Mg109–C110": 2.32, "Mg109–C111": 2.32, "Mg109–C112": 2.32, "Mg109–C113": 2.32, "Mg109–C114": 2.32}, "bonded_neighbours_Å": {"Mg109": "10 C at 2.32 to 2.32", "C110": "H115 1.08, C114 1.42, C111 1.42, Mg109 2.32", "C111": "H116 1.08, C112 1.42, C110 1.42, Mg109 2.32", "C112": "H117 1.08, C113 1.42, C111 1.42, Mg109 2.32", "C113": "H118 1.08, C114 1.42, C112 1.42, Mg109 2.32", "C114": "H119 1.08, C113 1.42, C110 1.42, Mg109 2.32"}, "bader_charges_e": {"Mg109": 1.71, "C110": -0.2, "C111": -0.2, "C112": -0.2, "C113": -0.2, "C114": -0.2}, "homo_lumo_gap_eV": {"r²SCAN+rVV10": 5.27, "HSE06-D3(BJ)": 5.42}}, {"state": "the path's start", "is": "a minimum", "energy_eV": -1.51, "lengths_Å": {"H101–C110": 2.28, "Mg109–O89": 2.08, "O89–H101": 0.98, "Mg109–O92": 2.09, "Mg109–C110": 3.6, "Mg109–C111": 2.65, "Mg109–C112": 2.39, "Mg109–C113": 3.31, "Mg109–C114": 3.93}, "bonded_neighbours_Å": {"O89": "H101 0.98, Mg77 2.07, Mg81 2.07, Mg109 2.08, Mg74 2.22", "O92": "H104 0.97, Mg81 2.08, Mg80 2.09, Mg109 2.09, Mg84 2.18", "H101": "O89 0.98", "Mg109": "O91 2.04, O89 2.08, O92 2.09, C112 2.39, C120 2.45, C111 2.65", "C110": "H115 1.08, C111 1.40, C114 1.41", "C111": "H116 1.08, C110 1.40, C112 1.43, Mg109 2.65", "C112": "H117 1.08, C113 1.42, C111 1.43, Mg109 2.39", "C113": "H118 1.08, C114 1.40, C112 1.42", "C114": "H119 1.08, C113 1.40, C110 1.41"}, "bader_charges_e": {"O89": -1.51, "O92": -1.51, "H101": 0.59, "Mg109": 1.73, "C110": -0.11, "C111": -0.18, "C112": -0.29, "C113": -0.1, "C114": -0.1, "sum over the atoms from the gas": 0.17}, "gap_eV": {"r²SCAN+rVV10": 2.11, "HSE06-D3(BJ)": 2.35}, "dipole_e_Å": -1.52, "other_bonds_since_the_reactants": "O91–Mg109 formed, and Mg109–C121, Mg109–C122 and Mg109–C123 parted"}, {"state": "the saddle", "is": "a saddle", "energy_eV": -0.6, "lengths_Å": {"H101–C110": 1.32, "Mg109–O89": 1.97, "O89–H101": 1.39, "Mg109–O92": 2.04, "Mg109–C110": 3.24, "Mg109–C111": 2.96, "Mg109–C112": 3.12, "Mg109–C113": 3.56, "Mg109–C114": 3.68}, "angles_deg": {"O89–H101–C110": 173, "Mg109–C110–H101": 41, "H101–O89–Mg109": 90, "C110–Mg109–O89": 56, "C111–Mg109–O89": 79, "C112–Mg109–O89": 98, "C113–Mg109–O89": 88, "C114–Mg109–O89": 66}, "imaginary_wavenumber_per_cm": 823, "bonded_neighbours_Å": {"O89": "Mg109 1.97, Mg77 2.04, Mg81 2.07, Mg74 2.13", "O92": "H104 0.97, Mg109 2.04, Mg80 2.09, Mg81 2.10, Mg84 2.15", "H101": "C110 1.32", "Mg109": "O89 1.97, O91 2.04, O92 2.04, C124 2.45, C120 2.52", "C110": "H115 1.09, H101 1.32, C111 1.45, C114 1.46", "C111": "H116 1.08, C112 1.37, C110 1.45", "C112": "H117 1.08, C111 1.37, C113 1.44", "C113": "H118 1.08, C114 1.37, C112 1.44", "C114": "H119 1.08, C113 1.37, C110 1.46"}, "bader_charges_e": {"O89": -1.58, "O92": -1.51, "H101": 0.37, "Mg109": 1.73, "C110": -0.18, "C111": -0.13, "C112": -0.09, "C113": -0.07, "C114": -0.09}, "gap_eV": {"r²SCAN+rVV10": 2.55, "HSE06-D3(BJ)": 2.83}, "dipole_e_Å": -1.19, "other_bonds_since_the_reactants": "O91–Mg109 formed, and Mg109–C121, Mg109–C122 and Mg109–C123 parted"}, {"state": "the path's end", "is": "a minimum", "energy_eV": -1.17, "lengths_Å": {"H101–C110": 1.1, "Mg109–O89": 1.89, "O89–H101": 3.34, "Mg109–O92": 2.07, "Mg109–C110": 4.51, "Mg109–C111": 5.27, "Mg109–C112": 5.83, "Mg109–C113": 5.57, "Mg109–C114": 4.8}, "bonded_neighbours_Å": {"O89": "Mg109 1.89, Mg77 1.99, Mg81 1.99, Mg74 1.99", "O92": "H104 0.96, Mg80 2.07, Mg109 2.07, Mg81 2.12, Mg84 2.14", "H101": "C110 1.10", "Mg109": "O89 1.89, O92 2.07, O91 2.08, C124 2.38, C120 2.40, C123 2.47, C121 2.50, C122 2.54", "C110": "H101 1.10, H115 1.10, C111 1.49, C114 1.50", "C111": "H116 1.08, C112 1.35, C110 1.49", "C112": "H117 1.08, C111 1.35, C113 1.46", "C113": "H118 1.08, C114 1.35, C112 1.46", "C114": "H119 1.08, C113 1.35, C110 1.50"}, "bader_charges_e": {"O89": -1.7, "O92": -1.49, "H101": 0.05, "Mg109": 1.74, "C110": -0.01, "C111": -0.04, "C112": -0.03, "C113": -0.04, "C114": -0.08}, "gap_eV": {"r²SCAN+rVV10": 3.09, "HSE06-D3(BJ)": 3.46}, "dipole_e_Å": -0.83, "other_bonds_since_the_reactants": "O91–Mg109 formed"}, {"state": "the surface after the step", "is": "a minimum", "lengths_Å": {"Mg109–O89": 1.89, "Mg109–O92": 2.09}, "stiff_vibrations_per_cm": [3814], "bonded_neighbours_Å": {"O89": "Mg109 1.89, Mg77 1.98, Mg81 1.98, Mg74 1.98", "O92": "H104 0.96, Mg80 2.08, Mg109 2.09, Mg81 2.13, Mg84 2.17", "Mg109": "O89 1.89, O91 2.08, O92 2.09, C120 2.39, C124 2.41, C121 2.43, C123 2.46, C122 2.47"}, "bader_charges_e": {"O89": -1.7, "O92": -1.48, "Mg109": 1.74}, "gap_eV": {"r²SCAN+rVV10": 3.06, "HSE06-D3(BJ)": 3.48}, "band_edges_from_the_vacuum_eV": {"r²SCAN+rVV10": {"highest_filled": -5.35, "lowest_empty": -2.29}, "HSE06-D3(BJ)": {"highest_filled": -5.9, "lowest_empty": -2.42}}, "dipole_e_Å": -0.88, "other_bonds_since_the_reactants": "O91–Mg109 formed"}, {"state": "the leaving gas", "is": "a molecule of C₅H₆", "lengths_Å": {"H101–C110": 1.1}, "bonded_neighbours_Å": {"H101": "C110 1.10", "C110": "H101 1.10, H115 1.10, C111 1.50, C114 1.50", "C111": "H116 1.08, C112 1.35, C110 1.50", "C112": "H117 1.08, C111 1.35, C113 1.46", "C113": "H118 1.08, C114 1.35, C112 1.46", "C114": "H119 1.08, C113 1.35, C110 1.50"}, "bader_charges_e": {"H101": 0.03, "C110": 0.02, "C111": -0.05, "C112": -0.04, "C113": -0.04, "C114": -0.05}, "homo_lumo_gap_eV": {"r²SCAN+rVV10": 4.15, "HSE06-D3(BJ)": 5.0}}]}, "structures": {"about": "Positions in Å of the reacting groups and the atoms that hold them, with the vacuum along +z. The slab is periodic in its plane, so two bonded atoms may be printed a cell apart. The minima and saddles are r²SCAN+rVV10's.", "the path's start": "Mg74 -0.86 7.41 12.82; Mg77 1.70 5.89 12.87; Mg80 4.32 7.43 12.85; Mg81 1.69 8.93 12.88; Mg84 4.27 10.38 12.85; O89 0.97 7.40 14.08; O91 3.44 6.01 14.13; O92 3.39 8.82 14.09; H101 0.35 7.39 14.83; H104 3.86 9.23 14.84; Mg109 2.59 7.38 15.38; C110 -0.69 7.20 16.85; C111 0.62 7.61 17.14; C112 1.43 6.44 17.25; C113 0.60 5.32 17.03; C114 -0.70 5.78 16.80; H115 -1.55 7.85 16.79; H116 0.91 8.62 17.39; H117 2.40 6.39 17.74; H118 0.90 4.28 17.13; H119 -1.58 5.16 16.67; C120 3.92 8.44 17.15; C121 4.82 9.52 16.95; C122 6.11 8.99 16.80; C123 6.03 7.58 16.89; C124 4.69 7.24 17.12; H125 2.94 8.55 17.60; H126 4.56 10.57 17.03; H127 7.02 9.57 16.68; H128 6.86 6.89 16.87; H129 4.35 6.24 17.37", "the saddle": "Mg74 -0.80 7.41 12.93; Mg77 1.69 5.92 12.89; Mg80 4.32 7.43 12.82; Mg81 1.68 8.90 12.90; Mg84 4.27 10.38 12.82; O89 0.97 7.39 14.12; O91 3.45 6.02 14.14; O92 3.42 8.84 14.07; H101 0.16 7.16 15.22; H104 3.88 9.27 14.81; Mg109 2.56 7.45 15.29; C110 -0.47 6.99 16.37; C111 0.39 7.71 17.29; C112 1.14 6.80 18.00; C113 0.73 5.47 17.63; C114 -0.28 5.58 16.70; H115 -1.46 7.37 16.16; H116 0.42 8.78 17.40; H117 1.90 7.03 18.73; H118 1.14 4.56 18.03; H119 -0.81 4.75 16.25; C120 3.66 8.71 17.18; C121 4.75 9.58 16.95; C122 5.91 8.79 16.80; C123 5.56 7.44 16.92; C124 4.16 7.37 17.14; H125 2.68 9.01 17.51; H126 4.71 10.66 16.98; H127 6.92 9.17 16.67; H128 6.24 6.60 16.91; H129 3.63 6.48 17.47", "the path's end": "Mg74 -0.76 7.41 12.97; Mg77 1.67 5.93 12.87; Mg80 4.31 7.41 12.83; Mg81 1.66 8.89 12.85; Mg84 4.26 10.38 12.82; O89 0.96 7.42 13.98; O91 3.41 6.02 14.09; O92 3.41 8.83 14.04; H101 -0.61 6.57 16.81; H104 3.95 9.20 14.75; Mg109 2.40 7.45 15.21; C110 -1.27 5.85 17.31; C111 -1.14 5.90 18.80; C112 -0.77 4.69 19.25; C113 -0.62 3.78 18.12; C114 -0.90 4.44 16.98; H115 -2.29 6.10 16.99; H116 -1.33 6.79 19.39; H117 -0.60 4.42 20.28; H118 -0.32 2.74 18.21; H119 -0.85 4.05 15.97; C120 1.74 8.04 17.44; C121 2.85 8.89 17.21; C122 4.00 8.08 17.08; C123 3.61 6.73 17.24; C124 2.21 6.70 17.46; H125 0.72 8.36 17.62; H126 2.82 9.97 17.16; H127 5.01 8.44 16.93; H128 4.27 5.88 17.24; H129 1.62 5.82 17.67"}, "notes_on_the_results": {"doubts": ["In the saddle the molecule comes within 2.7 Å of its periodic image, so the values are those of a crowded layer.", "The path starts where Mg109–C110, Mg109–C113, Mg109–C114, Mg109–C121, Mg109–C122 and Mg109–C123 parted already. No path up to there was converged, so a higher saddle may come first."]}, "run_times": ["search for the step's paths with the learned potential PET-MAD and D3(BJ) (129 atoms): 5,369 s on 16 vCPUs (AMD EPYC).", "first guesses at the step's saddles with the learned potential PET-MAD and D3(BJ) (129 atoms): 641 s on 16 vCPUs (AMD EPYC).", "searches for saddles and their ends with a learned potential, and not DFT, 3 runs (129 atoms): 45 to 496 s each on one shared H100.", "turning groups about their bonds, with no energies: 3 s on 4 vCPUs (Intel Xeon).", "relaxations with a learned potential, and not DFT, 2 runs (118 to 129 atoms): 22 to 39 s each on one shared H100.", "checks of the proposed structures with the learned potential PET-MAD and D3(BJ), 2 runs (129 atoms): 40 to 446 s each on 8 vCPUs (AMD EPYC).", "r²SCAN+rVV10 relaxation in our DFT code, with the learned potential PET-MAD choosing the steps, 9 runs (108 to 129 atoms): 26 to 59 s each on 16 vCPUs (AMD EPYC, Intel Xeon).", "r²SCAN+rVV10 single point in our DFT code, with a search for lower electronic states, 12 runs (108 to 129 atoms): 30 to 83 s each on 16 vCPUs (AMD EPYC, Intel Xeon).", "r²SCAN+rVV10 relaxation of a molecule in our DFT code, with the learned potential PET-MAD choosing the steps, 3 runs (11 to 21 atoms): 20 to 25 s each on 8 vCPUs (AMD EPYC).", "r²SCAN+rVV10 single point of a molecule in our DFT code, with a search for lower electronic states, 3 runs (11 to 21 atoms): 36 to 107 s each on 8 vCPUs (AMD EPYC, Intel Xeon).", "r²SCAN+rVV10 search for saddles and their ends in our DFT code, with the learned potential PET-MAD choosing the steps, 3 runs (129 atoms): 1,113 to 3,882 s each on 16 vCPUs (Intel Xeon).", "search for the lowest product with the learned potential PET-MAD and D3(BJ) (129 atoms): 427 s on 16 vCPUs (AMD EPYC).", "rev-vdW-DF2 single point of a molecule in our DFT code, with a search for lower electronic states, 2 runs (11 to 21 atoms): 21 to 24 s each on 8 vCPUs (AMD EPYC).", "RPBE single point of a molecule in our DFT code, with a search for lower electronic states, 2 runs (11 to 21 atoms): 11 to 14 s each on 8 vCPUs (AMD EPYC).", "HSE06-D3(BJ) single point of a molecule in our DFT code, with a search for lower electronic states (21 atoms): 9 s on one H200.", "ωB97M-V single point of a molecule in our DFT code, with a search for lower electronic states (21 atoms): 16 s on one H200.", "HSE06-D3(BJ) single point of a molecule in our DFT code, with a search for lower electronic states (11 atoms): 21 s on 8 vCPUs (AMD EPYC).", "ωB97M-V single point of a molecule in our DFT code, with a search for lower electronic states (11 atoms): 65 s on 8 vCPUs (AMD EPYC).", "rev-vdW-DF2 single point in our DFT code, with a search for lower electronic states (108 atoms): 26 s on 16 vCPUs (AMD EPYC).", "RPBE single point in our DFT code, with a search for lower electronic states (108 atoms): 18 s on 16 vCPUs (AMD EPYC).", "HSE06-D3(BJ) single point in our DFT code, with a search for lower electronic states (108 atoms): 12 s on one H200.", "ωB97M-V single point in our DFT code, with a search for lower electronic states (108 atoms): 17 s on one H200.", "rev-vdW-DF2 single points on 4 structures in our DFT code, with a search for lower electronic states (129 atoms): 113 s on 16 vCPUs (AMD EPYC).", "RPBE single points on 4 structures in our DFT code, with a search for lower electronic states (129 atoms): 95 s on 16 vCPUs (AMD EPYC).", "HSE06-D3(BJ) single points on 4 structures in our DFT code, with a search for lower electronic states (129 atoms): 67 s on one H200.", "ωB97M-V single points on 4 structures in our DFT code, with a search for lower electronic states (129 atoms): 94 s on one H200.", "r²SCAN+rVV10 force constants by finite differences in our DFT code, 5 runs (108 to 129 atoms): 244 to 1,246 s each on 16 vCPUs (AMD EPYC, Intel Xeon).", "r²SCAN+rVV10 force constants by finite differences in our DFT code, 2 runs (11 to 21 atoms): 220 to 360 s each on 8 vCPUs (AMD EPYC)."]}